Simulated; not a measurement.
{"film": "amorphous In–Zn oxide (In:Zn = 1:1)", "defect": "one added O", "series": "Added O atoms in amorphous In–Zn oxide (In:Zn = 1:1), from site to site", "method": "Plane-wave PAW DFT in our DFT code, at the one k-point (¼, ¼, ¼) and at the film's own fixed lattice. r²SCAN found the structures, with the middle of a smooth cutoff at 330 eV in the searches and then at 540 eV. HSE06, DD-PBE0 and HISS are single points at those structures, at 510 eV. DD-PBE0 has 1/ε∞ = 0.248 of exact exchange, by the film's calculated ε∞, and HISS is a double range-separated hybrid. An even number of electrons was relaxed without spin, and then tested for a lower magnetic state in r²SCAN, but in the hybrids only at a peroxide's saddles with a narrow gap. \"HSE06, relaxed\" is no single point, but has each structure converged again in HSE06. At each charge DFT relaxed starting structures about the site. Where a first round of those gave a form of the wanted sort, with an even number of electrons, a learned potential proposed more. The lowest form of that sort was taken, which needn't be the lowest in the cell. Where hops were searched, it then settled, step by step, into any lower minimum that it reaches with its charge kept, either over less than 0.2 eV or, if that minimum is no hop away, by a way no higher than its lowest hop. The film wasn't annealed about it. At −2 the added O is an oxide ion like the rest, and is taken to be the one that is left over when all O are matched to the perfect film's sites by the least movement. At 0 two O are bonded, as a peroxide. The first starts lay within about 3.5 Å of the chosen O, and were followed wherever they relaxed to. The charge −1, which has one hole within 4.2 Å of the added O, was searched from their forms. A single hole counts as trapped if two atoms have at least 0.45 of its spin in r²SCAN, by Hirshfeld's moments. r²SCAN tends to spread a hole, and to distort the film too little about it. It may find none where a hybrid would, and the hybrids' single points may bind one too weakly. That, or a missed form, would make the correlation energy U too low. So a hole was also relaxed in HSE06 directly, with the metals pushed back from one O near the defect, and the spin set there. It began from r²SCAN's lowest minimum, or from the form with no hole, and r²SCAN's starts may include its result. In \"HSE06, relaxed\", levels and comparisons between sites take the lower of the two forms, unless that hole went over 4.2 Å away. Where it's over 0.1 eV the lower, those comparisons leave out the other methods' values that involve this charge, as a film's means always do. They leave out those values in every method where HSE06's hole didn't stay at the defect, and r²SCAN's lies over 0.2 eV above one that spread or went elsewhere. A formation energy has the Fermi level at the same method's conduction edge, counts O from ½O₂ at rest, and has Kumagai and Oba's correction for a charge's images. A level (q/q′) is the Fermi level at which those charges' lowest forms tie. Unless they say otherwise, levels are counted from the same method's conduction edge in the perfect cell, with its atoms at rest, so a positive one is in the band. The valence edge is that cell's highest filled level, and a level under it means that the holes would rather be in the band. Two charges' forms may lie at different places, and what is calculated from both then includes the energy of that move. The edges are from a 2×2×2 mesh through Γ. Electrons that spread over more than a quarter of the atoms are the band's, and give no value. Atoms' charges and spins, lengths and harmonic wavenumbers are r²SCAN's, the last with all but the defect's own atoms held. A free energy adds the ideal gases, those atoms' modes and an O₂'s spin states, less the chosen O's three modes for each O of the film that those atoms include or replace, and no other change in the film's vibrations or edges. To see whether the glass itself had relaxed, each of r²SCAN's forms was undone and relaxed, which can miss a gain. A form one hop away wasn't, and may include one. It's the end of a hop that was recorded, and others may end lower. In, Ga and Zn count as bonded to O, F or N within 2.65, 2.35 and 2.5 Å, and to Cl within 0.35 more. Two anions are bonded within 2.1 Å, or 2.3 with Cl. A metal's count of O leaves out an added O₂. Its bond to O is broken or made if it passes that length by 0.15 Å on both sides. Coordinates are in Å from the middle of the defect's anions, or from the O that has most of a lone hole, as are a form's distances to the chosen site and to other forms. The film's change leaves out any atom that is added or taken out, with its bonds.", "film's_making": "The film is modelled by 7 cubic, periodic and stoichiometric cells of 162 atoms, with no surface and no hydrogen of their own. A learned potential cooled each from a melt, at 10 K/ps from 1,900 to 700 K, at no pressure. 5 more of this film's cells were dropped for beginning to crystallise. r²SCAN relaxed the cells to zero pressure, though a cube keeps a shear stress of about 1 GPa, and aged them: it put a vacancy (neutral, and +2) or a proton at each O, or a hydride beside each metal atom, relaxed, undid that and relaxed again, and kept any form that was over 0.04 eV lower with no O–O or metal–metal bond. A wider search can still find lower ones. A sputtered or ALD film isn't made so, and its structure may differ.", "known_errors": "At 30 sites of ten such defects in three compositions, r²SCAN's search was repeated with up to twice the starts and other random shakes. Of their 55 forms, 51 kept their energy within 0.05 eV. The other four differed by 0.3 to 0.5 eV (20 to 35% of r²SCAN's mean gap), two each way, so a search can miss a lower form. In cells four times as large, relaxed again in r²SCAN at the lower cutoff and with no new search, 55 formation energies moved by 0.13 eV, and 39 levels by 0.12 (root mean squares; both about 9% of that gap). Those of charged added O, of two holes and of two trapped electrons moved by up to 0.5. At the same structures, 16 r²SCAN levels differed in VASP by 0.04 eV, and 47 formation energies by 0.08 (root mean squares; 3 and 6% of that gap). From each method's conduction edge, 27 two-electron levels of added O, and of N, F or Cl in an O's place, lay on average 0.60 eV higher in r²SCAN than in the RPA with G₀W₀'s edge, and 0.42 higher in HSE06 (20 and 14% of G₀W₀'s gap). DD-PBE0's and HISS's differed from the RPA's by 2 and 4% of it (root mean squares).", "lab_check": "No energy or level of this defect in an amorphous film was compared with a measurement, so those and their trends with composition are unchecked. We found no sound measured energy of a peroxide of In, Ga or Zn. In crystals, the enthalpies of making Li₂O₂, SrO₂ and BaO₂ from their metals' oxides and O₂ were compared with measured ones, at 298 K and with r²SCAN's harmonic modes. HSE06's were too high by 0.29 eV for each added O (a root mean square; 49% of their size), which misses our bar of 0.2 eV, DD-PBE0's by 49%, HISS's by 41% and r²SCAN's by 27%. HSE06's changes between metals were off by 17% of the measured changes, within our bar of 50%. HSE06's gap of amorphous InGaZnO₄ is 21% under measured ones, and DD-PBE0's and HISS's are 8 to 9% over.", "cell": {"atoms": "In36 Zn36 O90", "side_Å": 12.82, "film's_density_g/cm³": 6.32}, "site": "cell 1, site 74, an O that was chosen at random, apart from its cell's others", "cell's_gap_eV": {"r²SCAN": 1.0, "HSE06": 2.09, "DD-PBE0": 2.76, "HISS": 2.97, "HSE06, relaxed": 2.17}, "calculated_static_permittivity_in_the_correction": 14.6, "charges": [{"charge": "0", "starting_structures": "42", "it_is": "a peroxide ion", "bonds": ["O–O at 1.486 Å"], "its_anions": [{"atom": "O", "its_metals_(and_how_many_O_each_has)": "In at 2.16 Å (5 O), In at 2.16 Å (5 O)", "Bader_charge_e": -0.7}, {"atom": "O", "its_metals_(and_how_many_O_each_has)": "Zn at 2.01 Å (4 O), In at 2.23 Å (5 O)", "Bader_charge_e": -0.72}], "from_the_chosen_site_Å": 2.75, "film's_change": {"furthest_move": "O by 0.85 Å", "move_over_0.5_Å": "4 O and 1 Zn", "bonds_broken": "3 In–O and 2 Zn–O", "bonds_made": "1 In–O and 2 Zn–O"}, "atoms_within_3.5_Å_xyz": "O 0.42 -0.28 0.54; O -0.42 0.28 -0.54; Zn 0.00 2.21 -0.90; In -0.86 -0.16 2.28; In 2.43 0.38 0.12; In -1.82 -1.41 -0.95; O -2.24 -1.21 1.14; O 2.20 -0.30 -1.77; Zn 0.55 -0.25 -2.83; O 1.65 2.41 0.11; O -0.82 -1.62 -2.75; O 0.25 1.40 3.10", "its_own_atoms'_wavenumbers_cm⁻¹": [875, 539, 458, 251, 222, 188], "formation_energy_eV": {"r²SCAN": 0.5, "HSE06": 0.67, "DD-PBE0": 0.66, "HISS": 0.56, "HSE06, relaxed": 0.66}, "to_add_for_a_free_energy_eV": {"against": "0.2 bar of O₂"}}, {"charge": "−1", "starting_structures": "8, of which 3 spread the hole over many atoms", "its_anions": [{"atom": "O", "its_metals_(and_how_many_O_each_has)": "Zn at 1.89 Å (5 O), In at 2.20 Å (6 O), In at 2.31 Å (6 O)", "Bader_charge_e": -1.14, "spin": 0.29}], "atoms_with_at_least_0.1_of_the_hole's_spin": [{"atom": "O", "its_metals_(and_how_many_O_each_has)": "Zn at 1.89 Å (5 O), In at 2.20 Å (6 O), In at 2.31 Å (6 O)", "Bader_charge_e": -1.14, "spin": 0.29, "is_the_defect's_own_atom": true}, {"atom": "O", "its_metals_(and_how_many_O_each_has)": "Zn at 1.97 Å (5 O), Zn at 2.04 Å (4 O), In at 2.22 Å (6 O), In at 2.25 Å (6 O)", "Bader_charge_e": -1.18, "spin": 0.2, "from_the_first_Å": 2.62, "is_the_defect's_own_atom": false}, {"atom": "Zn", "Bader_charge_e": 1.41, "spin": 0.14, "from_the_first_Å": 1.89, "is_the_defect's_own_atom": false}, {"atom": "O", "its_metals_(and_how_many_O_each_has)": "Zn at 1.94 Å (5 O), In at 2.09 Å (6 O), In at 2.18 Å (5 O), In at 2.55 Å (6 O)", "Bader_charge_e": -1.25, "spin": 0.1, "from_the_first_Å": 3.82, "is_the_defect's_own_atom": false}], "from_the_chosen_site_Å": 4.41, "film's_change": {"furthest_move": "O by 1.16 Å", "move_over_0.5_Å": "2 O, 2 In and 3 Zn", "bonds_broken": "4 In–O and 4 Zn–O", "bonds_made": "4 In–O and 2 Zn–O"}, "atoms_within_3.5_Å_xyz": "O 0.00 0.00 0.00; Zn -0.24 1.87 0.02; In 1.90 -0.18 1.09; In -2.18 -0.54 0.52; O -1.74 1.50 1.25; O -1.55 -1.78 -1.20; In 0.14 -2.81 -0.25; O 1.16 1.84 1.88; O 2.05 -2.05 0.26; O 0.74 2.34 -1.59; Zn -0.46 1.00 2.76; O 0.56 -0.69 2.89; O -1.44 -2.35 1.49; O 0.92 -2.30 -2.44; In -0.93 -1.30 -3.11", "formation_energy_eV": {"r²SCAN": 0.25, "HSE06": 0.81, "DD-PBE0": 0.51, "HISS": 0.58, "HSE06, relaxed": 0.69}, "of_which_the_images'_correction_in_r²SCAN_eV": 0.05, "the_hole_as_it_relaxed_in_HSE06_directly,_with_that_method's_lengths_and_spins": {"its_anions": [{"atom": "O", "its_metals_(and_how_many_O_each_has)": "Zn at 1.97 Å (5 O), In at 2.24 Å (6 O), In at 2.42 Å (7 O)", "spin": 0.71}], "atoms_with_at_least_0.1_of_the_hole's_spin": [{"atom": "O", "its_metals_(and_how_many_O_each_has)": "Zn at 1.97 Å (5 O), In at 2.24 Å (6 O), In at 2.42 Å (7 O)", "spin": 0.71, "is_the_defect's_own_atom": true}, {"atom": "O", "its_metals_(and_how_many_O_each_has)": "Zn at 1.99 Å (5 O), Zn at 2.01 Å (4 O), In at 2.18 Å (7 O), In at 2.29 Å (6 O)", "spin": 0.14, "from_the_first_Å": 2.53, "is_the_defect's_own_atom": false}], "from_the_chosen_site_Å": 4.39, "from_the_other_charges'_forms_Å": {"0": 7.1, "−2": 0.2}, "film's_change": {"furthest_move": "In by 1.21 Å", "move_over_0.5_Å": "2 In, 2 O and 3 Zn", "bonds_broken": "4 In–O and 5 Zn–O", "bonds_made": "6 In–O and 3 Zn–O"}, "formation_energy_eV": {"HSE06, relaxed": 0.69}}}, {"charge": "−2", "starting_structures": "39", "it_is": "an oxide ion", "its_anions": [{"atom": "O", "its_metals_(and_how_many_O_each_has)": "Zn at 1.99 Å (5 O), In at 2.14 Å (6 O), In at 2.33 Å (6 O), In at 2.40 Å (7 O)", "Bader_charge_e": -1.3}], "from_the_chosen_site_Å": 4.42, "film's_change": {"furthest_move": "In by 1.23 Å", "move_over_0.5_Å": "2 In, 2 O and 3 Zn", "bonds_broken": "4 In–O and 4 Zn–O", "bonds_made": "5 In–O and 3 Zn–O"}, "atoms_within_3.5_Å_xyz": "O 0.00 0.00 0.00; Zn -0.23 1.97 -0.06; In 1.87 0.01 1.04; In -2.26 -0.29 0.45; In 0.09 -2.37 -0.36; O -1.71 -1.49 -1.33; O -1.83 1.71 1.17; O 2.10 -1.88 0.25; O 0.49 -0.45 2.86; O 1.11 2.05 1.79; Zn -0.56 1.21 2.64; O -1.55 -2.10 1.44; O 0.66 2.56 -1.72; O 0.83 -2.02 -2.51", "its_own_atoms'_wavenumbers_cm⁻¹": [461, 430, 270], "formation_energy_eV": {"r²SCAN": -0.29, "HSE06": -0.32, "DD-PBE0": -0.93, "HISS": -1.12, "HSE06, relaxed": -0.39}, "of_which_the_images'_correction_in_r²SCAN_eV": 0.28, "to_add_for_a_free_energy_eV": {"against": "0.2 bar of O₂"}}], "between_the_charges'_forms_in_r²SCAN_Å": {"0 and −1": 7.1, "0 and −2": 7.1, "−1 and −2": 0.3}, "levels_from_the_conduction_edge_eV": {"(0/−2)": {"r²SCAN": -0.39, "HSE06": -0.49, "DD-PBE0": -0.79, "HISS": -0.84, "HSE06, relaxed": -0.52}, "(0/−1)": {"r²SCAN": -0.24, "HSE06": 0.14, "DD-PBE0": -0.15, "HISS": 0.02, "HSE06, relaxed": 0.03}, "(−1/−2)": {"r²SCAN": -0.54, "HSE06": -1.13, "DD-PBE0": -1.43, "HISS": -1.7, "HSE06, relaxed": -1.08}}, "those_levels_over_the_valence_edge_eV": {"(0/−2)": {"r²SCAN": 0.61, "HSE06": 1.6, "DD-PBE0": 1.97, "HISS": 2.13, "HSE06, relaxed": 1.65}, "(0/−1)": {"r²SCAN": 0.76, "HSE06": 2.23, "DD-PBE0": 2.61, "HISS": 2.99, "HSE06, relaxed": 2.2}, "(−1/−2)": {"r²SCAN": 0.46, "HSE06": 0.97, "DD-PBE0": 1.33, "HISS": 1.27, "HSE06, relaxed": 1.09}}, "correlation_energy_U,_the_second_electron's_level_less_the_first's_eV": {"r²SCAN": -0.3, "HSE06": -1.27, "DD-PBE0": -1.29, "HISS": -1.72, "HSE06, relaxed": -1.11}, "stablest_of_these_charges_at_the_conduction_edge,_before_any_hop": {"r²SCAN": "−2", "HSE06": "−2", "DD-PBE0": "−2", "HISS": "−2", "HSE06, relaxed": "−2"}, "those_methods_agree_on_it": true, "note_on_the_runs": "A run of rough relaxations has up to four, with the time of all and the steps of the longest.", "run_times": ["rough r²SCAN relaxations of a search, in our DFT code, 34 runs (162 to 163 atoms): 127 to 1,568 s each on 4 vCPUs (AMD EPYC, Intel Xeon).", "relaxations with a learned potential, and not DFT, 2 runs (163 atoms): 7 s each on one shared H100.", "r²SCAN relaxation and single point, in our DFT code, 6 runs (162 to 163 atoms): 201 to 578 s each on 8 vCPUs (AMD EPYC, Intel Xeon).", "single points in HSE06, DD-PBE0, HISS, with the search for lower states, in our DFT code, 3 runs (163 atoms): 41 to 211 s each on one H100.", "HSE06 relaxation and single point, in our DFT code, 4 runs (163 atoms): 24 to 101 s each on one H100.", "r²SCAN force constants by finite differences, in our DFT code, 3 runs (162 to 163 atoms): 249 to 361 s each on 8 vCPUs (AMD EPYC, Intel Xeon).", "the molecule O₂ in each method, in our DFT code (2 atoms): 44 s on one H200.", "rough r²SCAN relaxations of a search, in our DFT code (162 atoms): 13 s on one H200.", "r²SCAN relaxation and single point, in our DFT code (162 atoms): 11 s on one H200.", "single points in HSE06, DD-PBE0, HISS, with the search for lower states, in our DFT code (162 atoms): 38 s on one H200.", "HSE06 relaxation and single point, in our DFT code (162 atoms): 19 s on one H200.", "single points in r²SCAN, HSE06, DD-PBE0, HISS, with the search for lower states, in our DFT code (162 atoms): 113 s on one H200.", "single points in HSE06, with the search for lower states, in our DFT code (162 atoms): 45 s on one H200."]}